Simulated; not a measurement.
{"formula": "Sr2FeSbO6", "space_group": "P2_1/c", "property": "relaxed structure and formation energy", "method": {"name": "r²SCAN+U (U = 2.5 eV on Fe)", "program": "dft", "known_error": "On oxides and halides with a U in our tests, it missed measured formation enthalpies by 0.03 eV per atom and volumes by 1% on average. Its competing phases and elements may have used any of our builds. Put on one zero, their energies agreed within 0.13 meV per atom in nine of ten, but about one magnetic run in fifty ended in another state."}, "notes": ["A learned potential took the relaxation's first steps, and DFT finished it. No distortion of lower symmetry was looked for, except any that an order of spins or orbitals brings, so the crystal may be unstable against one.", "The values with spin–orbit coupling rest on a further run, with no atom moved and the spins started along c. All the others leave it out.", "The hull is built from a list of measured and predicted phases of these elements, in the same method. Most of those were relaxed by a learned potential and then loosely by DFT, which in a few left the potential's cell as it was.", "The energies of the metals with a U, and of O₂, F₂ and Cl₂, each have a shift that is fitted to measured formation enthalpies.", "A label such as O1 counts that element's sites, in the structure's order.", "The formation energy is relative to fcc Sr (ferromagnetic in r²SCAN, unlike the real metal; the moments lower that metal by about 8 meV per Sr atom), Fe's fitted energy, rhombohedral Sb and O₂'s fitted energy.", "Its gap is called direct or indirect in the zone of the magnetic cell, which is twice as large as the crystal's primitive cell and folds its bands.", "In our tests on oxides, the gap in r²SCAN with a U missed measured ones by 0.5 eV on average, and was about as often too wide as too narrow.", "r²SCAN+U can choose the wrong magnetic order, or give one to a crystal that really has none."], "structure": {"cell": {"a": 5.629, "b": 5.601, "c": 9.712, "beta": 125.43}, "sites": [["Sr", "4e", 0.2474, 0.0091, 0.7498], ["Fe", "2a", 0, 0, 0], ["Sb", "2d", 0.5, 0, 0.5], ["O", "4e", 0.2129, 0.2341, 0.4742], ["O", "4e", 0.2407, 0.738, 0.4742], ["O", "4e", 0.3019, 0.0032, 0.2523]], "relaxed_in": "r²SCAN+U (U = 2.5 eV on Fe)", "before_relaxation": {"source": "a calculated one from the Alexandria database", "space_group": "P2_1/c", "cell": {"a": 5.686, "b": 5.662, "c": 9.818, "beta": 125.38}, "sites": [["Sr", "4e", 0.2464, 0.0151, 0.7497], ["Fe", "2a", 0, 0, 0], ["Sb", "2d", 0.5, 0, 0.5], ["O", "4e", 0.2032, 0.2276, 0.4713], ["O", "4e", 0.2443, 0.7312, 0.4712], ["O", "4e", 0.3071, 0.006, 0.2522]]}}, "values": {"formation_energy_eV_per_atom": -2.464, "energy_above_hull_meV_per_atom": 0, "band_gap_eV": 2.49, "gap_is_direct": true, "least_direct_gap_eV": 2.49, "density_g_per_cm3": 5.97, "volume_Å3_per_atom": 12.48, "magnetic_order": "antiferromagnetic", "kind_of_order_is_decided_in_this_method": true, "net_moment_μB_per_formula_unit": 0.0, "formation_energy_with_spin_orbit_eV_per_atom": -2.459, "band_gap_with_spin_orbit_eV": 2.48, "dimensions_of_bonding": 3, "is_polar": false, "nearest_neighbours_Å": {"Sb–O": 1.98, "Fe–O": 2.02, "Sr–O": 2.55}, "neighbours": {"Sr": "12 O at 2.55 to 3.08 Å [SrO₁₂ cuboctahedron]", "Fe": "6 O at 2.02 Å [FeO₆ octahedron]", "Sb": "6 O at 1.98 Å [SbO₆ octahedron]", "O1": "1 Sb at 1.98 Å, 1 Fe at 2.02 Å (Sb–O–Fe 167°) and 4 Sr at 2.60 to 3.06 Å", "O2": "1 Sb at 1.98 Å, 1 Fe at 2.02 Å (Sb–O–Fe 167°) and 4 Sr at 2.60 to 3.06 Å", "O3": "1 Sb at 1.98 Å, 1 Fe at 2.02 Å (Sb–O–Fe 164°) and 4 Sr at 2.55 to 3.08 Å"}, "shortest_distances_of_other_pairs_Å": {"Sr–Fe": 3.39, "Sr–Sb": 3.39, "Sr–Sr": 3.95, "Fe–Sb": 3.96}, "lowest_mixture_of_other_formulas": [{"formula": "Sr2Sb2O7", "space_group": "Imma", "share_of_atoms": 0.55, "formation_energy_eV_per_atom": -2.429, "structure_is_from": "the Materials Project"}, {"formula": "Sr2Fe2O5", "space_group": "Ima2", "share_of_atoms": 0.45, "formation_energy_eV_per_atom": -2.415}], "energy_above_that_mixture_meV_per_atom": -41}, "notes_on_the_results": {"notes": ["Through its 12 O, Sr shares faces with 6 Sr, 4 Fe and 4 Sb, and corners with 12 Sr. Through its 6 O, Fe shares faces with 8 Sr, and corners with 6 Sb. Through its 6 O, Sb shares faces with 8 Sr, and corners with 6 Fe.", "Another structure of this formula, one from the Materials Project in space group C2/m, is level with the crystal, and has nearly the same volume.", "The relaxed crystal is itself among the listed phases, one from Alexandria.", "Occupations of the d shells' natural orbitals, out of 1 for each spin, with U = 2.5 eV on Fe: Fe, majority 1.00 × 3, 0.99, 0.98 and minority 0.24, 0.23, 0.11 × 3."]}, "run_times": {"relaxation_and_ground_state": ["The learned potential PET-OMat, first guess at the structure, which DFT may not use (20 atoms): 11 s on 4 vCPUs (AMD EPYC).", "r²SCAN+U single point, 5 runs (20 atoms): from 11 s (36 k-points, light settings) to 19 s (36 k-points, spin-polarised) on 4 vCPUs (AMD EPYC), summing to 82 s.", "r²SCAN+U single point, 7 runs (spin-polarised, light settings): from 9 s (20 atoms, 36 k-points) to 14 s (40 atoms, 16 k-points) on 16 vCPUs (AMD EPYC), summing to 82 s.", "r²SCAN+U relaxation, 5 runs (spin-polarised): from 13 s (20 atoms, 36 k-points, 5 steps) to 53 s (40 atoms, 90 k-points, 2 steps) on 16 vCPUs, summing to 2.5 min.", "r²SCAN+U single point with band energies, 3 runs (40 atoms, spin-polarised): from 30 s (16 k-points, bands at 14 k-points) to 2.0 min (90 k-points, bands at 93 k-points) on 16 vCPUs (AMD EPYC), summing to 3.8 min.", "r²SCAN+U+SOC single point with band energies (40 atoms, 16 k-points, bands at 14 k-points): 74 s on 16 vCPUs (AMD EPYC).", "Together these used 2.5 vCPU-hours."]}}